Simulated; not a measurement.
{"formula": "RbLiPm2Se4", "space_group": "Cmcm", "property": "effective masses", "method": {"name": "r²SCAN+rVV10 without spin–orbit coupling or phonons, as the bare bands' conductivity masses, averaged over each edge's carriers at 300 K", "program": "Our DFT code and BoltzTraP2 26.3.1", "known_error": "We have no test with 4f electrons in the core, and in our tests against HSE06 with spin–orbit coupling, r²SCAN's mean masses were 8% off for the electrons of 12 semiconductors and 13% off for the holes of nine, which were mostly too light."}, "notes": ["A carrier's mass is the harmonic mean over directions.", "The distance to the next band is the least at one k-point, among the states within 0.1 eV of the edge.", "Real 4f levels, which are left out, can lie within the gap, and then take the place of a band edge.", "Coordinates of k are in the reciprocal axes of the conventional cell.", "The remaining notes are on the crystal's structure and ground state.", "Pm is calculated as trivalent, with its 4f electrons held in the core, so their moment and levels are left out. Its PAW file is pslibrary's, regenerated with an added f projector that was set by agreement with VASP.", "The gap in r²SCAN+rVV10 is typically 20 to 30% too narrow, by our tests."], "structure": {"cell": {"a": 4.273, "b": 14.272, "c": 14.76}, "sites": [["Rb", "4c", 0, 0.108, 0.25], ["Li", "4c", 0, 0.8339, 0.25], ["Pm", "8f", 0, 0.3659, 0.061], ["Se", "4a", 0, 0, 0], ["Se", "4c", 0, 0.4248, 0.25], ["Se", "8f", 0, 0.2636, 0.6098]], "relaxed_in": "r²SCAN+rVV10", "starting_structure": "a calculated one from the Alexandria database"}, "values": {"electron_mass_mₑ": 0.53, "electron_masses_by_direction_mₑ": {"along a": 0.27, "along b": 0.73, "along c": 1.8}, "electron_density_of_states_mass_mₑ": 0.68, "effective_density_of_conduction_states_at_300_K_per_cm3": 1.4e+19, "conduction_bottom_at": "zone-boundary point k = (0, 1, 0)", "distance_to_the_next_conduction_band_eV": 0.0, "hole_mass_mₑ": 1.1, "hole_masses_by_direction_mₑ": {"along c": 0.53, "along a": 2.1, "along b": 3.2}, "hole_density_of_states_mass_mₑ": 2.1, "effective_density_of_valence_states_at_300_K_per_cm3": 7.5e+19, "valence_top_at": "Γ", "distance_to_the_next_valence_band_eV": 0.0}, "ground_state": {"method": "r²SCAN+rVV10", "program": "our DFT code", "energy_above_hull_meV_per_atom": 0, "magnetic_order_without_4f_moments": "none"}, "run_times": {"this_property": ["Our DFT code, r²SCAN+rVV10 single point with band energies, 6 runs (16 atoms, 24 k-points): from 7 s (bands at 40 k-points) to 41 s (bands at 320 k-points) on 16 vCPUs, summing to 2.5 min.", "BoltzTraP2, band interpolation and Boltzmann transport (16 atoms, 8 bands, 651 irreducible k-points): 21 s on 4 vCPUs (Intel Xeon).", "Together these used 41 vCPU-minutes."]}}